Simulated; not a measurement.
{"material": "amorphous SiO₂/largely crystalline HfO₂ with an oxide layer of 75% Mo and 25% P", "family": "dipole layers between amorphous silica and largely crystalline hafnia", "design": {"dopant": "Mo", "codopant": "P", "share": 25}, "added_cations_1e14_per_cm2": {"Mo": 5.44, "P": 1.81}, "method": "Learned potentials made this structure. NEP89 quenched the two films, and PET-MAD relaxed them, and then, with every mass set to 25 u, melted the middle of the stack at 5000 K, held it at 3200 K for 4.5 ps, cooled it to 1400 K in 9 ps and then to 100 K, and relaxed it. r²SCAN at 500 eV (PAW, Γ point, dipole correction) then relaxed it for up to 12 steps, towards 0.12 eV/Å. Atoms tagged 0 stayed where the potentials put them, and those tagged 2 moved as one body. The undoped stacks' and crystalline oxides' values were calculated beforehand in the DFT code, with the same PAW files. A threshold shift is the vacuum step of a blank, which is the same stack with a layer of HfO₂, less this stack's. In trials with P alone, no chain of bonds joined the silica to the hafnia in 3 of 16 cells. The shift of such a cell is that of two separate faces with the oxide between them, and not of a bonded gate stack.", "check_against_measurements": "This method missed its check: for six elements, differences between mean shifts were 0.32 V off, where 0.25 was allowed and predicting no change gives 0.44. That supports a large change's direction, and not its size. The other quantities are unchecked. No measured shift was compared for Mo. No measured shift was compared for P.", "limits": "There is no silicon channel, gate metal or fixed charge, and the layer was put at the interface by hand. The potentials have no explicit long-range electrostatics. PET-MAD's energies favour large dipoles more than r²SCAN's do, so it probably exaggerates differences between layers. The slab's free faces can set its gap. The melt's height is fixed by an assumed volume for each oxide, which the added thickness mostly repeats.", "note": "This is one small glass. Its step scatters from glass to glass by 0.6 to 1.2 V, depending on the layer, so only the mean of many is a prediction. A state's shares are as the DFT code divides it among the atoms, and another division would give other shares.", "zero_of_the_shifts": "The blank only adds HfO₂ to HfO₂, which should shift nothing, yet its vacuum step lies 0.26 ± 0.05 V from that of the stack with no layer, for an unknown cause. So the zero of these shifts is unsure by about that much, and those from the blank were mostly more negative than the measured ones. This layer's mean shift is negative from the blank and positive from the stack with no layer, so the calculation doesn't show which way it moves a threshold.", "r2SCAN": {"vacuum_step_hafnia_less_silica_eV": -0.512, "slab_gap_eV": 2.219, "highest_filled_state_shares": {"O": 0.95, "Si": 0.0, "Hf": 0.05, "Mo": 0.0, "P": 0.0}, "lowest_empty_state_shares": {"O": 0.4, "Si": 0.01, "Hf": 0.02, "Mo": 0.57, "P": 0.01}, "threshold_shift_V": -1.133, "largest_force_left_eV_per_angstrom": 0.089, "dopants": {"Mo": {"effective_coordination_number": 3.68, "oxygen_bond_angstrom": 1.771, "share_of_its_oxygens_on_Si": 0.17, "share_of_its_oxygens_on_Hf": 0.46}, "P": {"effective_coordination_number": 3.89, "oxygen_bond_angstrom": 1.531, "share_of_its_oxygens_on_Si": 0.38, "share_of_its_oxygens_on_Hf": 0.38}}, "Si_O_Si_bridges": 44, "oxygens_on_one_Si": 8, "O_O_bonds": 0}, "structure_from_the_learned_potentials": {"cell_angstrom": [10.5, 10.5, 31.0], "elements": "O O O O O O Si Si Si O O O Si O Si Si Si Si O O O O O Si O O O Si O O Si O O O Si O O O Si O O Si O O O O O Si Si O Si O O O O O Si O O Si O Si O Si Si Si O O Si O O O O Hf Hf O Hf Hf O O Hf O O O Hf O O O O O O O Hf O Hf O O O O O Hf Hf O O O Hf Hf Hf O Hf O Hf O O O Hf O Hf O O O O O Hf O O O O O Hf O O Hf O Hf O O O Hf O O Hf Hf O O O O O O O O O Mo O O Mo O O O Mo O O P Mo P O Mo O O O O O Mo O O", "tags": "1100110000001101000110000111010110110110110000010000101110000101010101111222211212222121212221212122212221121111211212122121111222121111111122121111111111111111111111111111111", "positions_angstrom": [[8.892, 9.64, 14.799], [0.638, 3.076, 13.51], [2.245, 6.961, 6.085], [9.739, 0.756, 5.298], [10.251, 9.412, 12.461], [6.158, 10.162, 10.717], [4.377, 3.445, 6.866], [8.325, 4.834, 6.647], [2.793, 5.748, 7.013], [3.972, 4.904, 6.234], [1.731, 2.239, 8.936], [9.006, 8.667, 5.626], [5.64, 10.257, 12.261], [4.881, 8.93, 12.724], [6.05, 4.673, 8.874], [7.353, 1.684, 13.381], [5.438, 9.182, 6.702], [8.047, 7.608, 6.423], [8.058, 1.578, 7.069], [2.802, 2.658, 11.29], [3.907, 7.919, 10.499], [2.16, 9.079, 7.835], [0.265, 2.458, 6.875], [9.608, 6.411, 8.658], [4.755, 3.789, 8.426], [7.16, 3.807, 9.697], [2.329, 9.333, 12.031], [0.907, 9.87, 11.451], [3.973, 8.956, 6.027], [9.559, 4.845, 12.551], [6.451, 1.424, 6.947], [7.743, 2.422, 11.995], [3.281, 6.926, 12.879], [10.213, 9.863, 7.505], [8.585, 5.899, 11.741], [1.427, 5.242, 12.464], [1.187, 9.284, 5.428], [5.595, 6.051, 9.557], [4.202, 1.914, 11.165], [9.506, 5.06, 7.759], [9.203, 6.127, 10.234], [3.043, 5.406, 12.36], [5.422, 9.258, 8.346], [1.712, 4.614, 7.485], [3.032, 2.526, 6.752], [6.487, 8.022, 6.296], [5.645, 2.652, 6.234], [4.036, 6.481, 9.771], [9.346, 2.083, 6.209], [3.34, 6.514, 8.326], [2.411, 8.58, 6.3], [6.914, 4.845, 7.493], [6.119, 2.578, 14.064], [8.411, 7.38, 8.032], [0.583, 9.3, 9.992], [8.34, 1.957, 14.641], [1.423, 2.3, 10.529], [0.404, 7.352, 8.429], [8.251, 6.157, 5.71], [1.647, 2.975, 7.507], [6.047, 0.08, 6.143], [3.554, 8.28, 12.053], [5.942, 1.275, 8.48], [6.866, 3.579, 11.257], [10.173, 9.781, 5.884], [5.368, 0.046, 9.344], [8.738, 3.546, 5.725], [4.044, 0.81, 9.958], [0.667, 8.96, 8.449], [5.329, 3.068, 11.2], [0.878, 0.958, 11.201], [4.569, 0.995, 12.467], [2.124, 6.989, 21.816], [2.064, 4.517, 24.169], [9.062, 4.511, 24.176], [0.313, 0.376, 23.878], [0.318, 7.1, 25.271], [7.19, 8.227, 21.543], [8.019, 2.644, 17.314], [7.316, 5.626, 23.891], [9.181, 0.29, 20.436], [7.316, 0.377, 23.885], [5.567, 5.957, 25.702], [0.297, 3.097, 23.687], [3.814, 1.848, 25.271], [0.264, 9.461, 20.1], [2.063, 0.708, 25.688], [0.401, 6.697, 20.043], [5.561, 3.145, 25.655], [2.008, 9.524, 21.977], [2.073, 8.4, 25.634], [3.832, 8.35, 23.682], [0.309, 1.849, 25.27], [7.284, 9.84, 20.215], [3.823, 7.102, 25.27], [10.336, 8.012, 17.326], [9.068, 8.398, 25.648], [0.32, 7.653, 14.596], [2.069, 5.961, 25.694], [2.056, 3.147, 25.637], [5.568, 9.762, 24.166], [0.293, 8.084, 21.552], [9.064, 0.702, 25.695], [3.817, 0.377, 23.876], [5.573, 8.399, 25.645], [9.232, 5.497, 20.166], [7.314, 3.127, 21.551], [5.567, 4.512, 24.178], [9.047, 1.743, 21.871], [3.919, 3.052, 21.585], [8.814, 5.852, 18.145], [4.188, 3.145, 14.773], [5.559, 0.702, 25.693], [5.559, 1.808, 21.162], [3.777, 9.549, 20.071], [7.312, 1.848, 25.278], [5.496, 9.585, 21.984], [9.064, 9.762, 24.168], [0.334, 1.456, 20.055], [9.071, 5.955, 25.7], [3.822, 3.098, 23.689], [9.086, 9.46, 22.054], [3.82, 5.624, 23.886], [5.454, 0.182, 20.06], [7.972, 4.65, 15.255], [3.904, 4.346, 20.125], [1.77, 10.47, 17.935], [9.055, 3.146, 25.653], [7.31, 3.095, 23.692], [2.066, 9.766, 24.162], [8.867, 7.016, 21.443], [0.314, 5.623, 23.885], [3.862, 8.123, 21.589], [2.07, 4.236, 22.032], [0.36, 2.832, 21.538], [9.068, 4.276, 21.933], [5.415, 5.546, 18.08], [0.362, 4.223, 20.076], [1.952, 0.168, 20.204], [5.575, 7.016, 21.805], [0.312, 8.348, 23.685], [7.32, 7.102, 25.277], [2.136, 5.539, 20.379], [7.322, 8.347, 23.687], [3.068, 4.494, 15.759], [1.45, 2.908, 17.447], [7.908, 2.135, 19.736], [2.139, 5.52, 18.236], [0.209, 5.251, 16.129], [4.29, 9.87, 17.077], [8.405, 7.198, 15.474], [7.12, 4.739, 20.203], [1.696, 4.496, 16.903], [3.865, 6.803, 19.946], [5.612, 3.581, 16.18], [7.305, 3.194, 15.681], [7.171, 5.06, 11.866], [3.756, 1.344, 19.001], [8.468, 7.259, 12.589], [5.576, 5.922, 19.698], [5.611, 4.118, 22.172], [6.707, 7.298, 19.598], [0.395, 4.074, 12.471], [3.265, 0.672, 17.366], [7.74, 1.476, 18.341], [6.926, 0.151, 13.157], [9.468, 8.384, 13.843], [3.335, 1.639, 15.747], [3.832, 4.316, 13.221], [2.336, 1.733, 21.469], [3.382, 5.386, 10.769], [6.306, 0.989, 18.218], [9.54, 6.677, 16.704], [8.82, 0.434, 18.28], [0.405, 3.51, 10.97]]}, "structure_after_r2SCAN": {"cell_angstrom": [10.5, 10.5, 31.0], "elements": "O O O O O O Si Si Si O O O Si O Si Si Si Si O O O O O Si O O O Si O O Si O O O Si O O O Si O O Si O O O O O Si Si O Si O O O O O Si O O Si O Si O Si Si Si O O Si O O O O Hf Hf O Hf Hf O O Hf O O O Hf O O O O O O O Hf O Hf O O O O O Hf Hf O O O Hf Hf Hf O Hf O Hf O O O Hf O Hf O O O O O Hf O O O O O Hf O O Hf O Hf O O O Hf O O Hf Hf O O O O O O O O O Mo O O Mo O O O Mo O O P Mo P O Mo O O O O O Mo O O", "tags": "1100110000001101000110000111010110110110110000010000101110000101010101111222211212222121212221212122212221121111211212122121111222121111111122121111111111111111111111111111111", "positions_angstrom": [[9.015, 9.692, 14.792], [0.609, 3.06, 13.44], [2.245, 6.961, 6.085], [9.739, 0.756, 5.298], [10.312, 9.408, 12.443], [6.234, 10.195, 10.721], [4.377, 3.445, 6.866], [8.325, 4.834, 6.647], [2.793, 5.748, 7.013], [3.972, 4.904, 6.234], [1.731, 2.239, 8.936], [9.006, 8.667, 5.626], [5.723, 10.308, 12.275], [4.943, 8.973, 12.695], [6.05, 4.673, 8.874], [7.387, 1.758, 13.474], [5.438, 9.182, 6.702], [8.047, 7.608, 6.423], [8.058, 1.578, 7.069], [2.828, 2.662, 11.304], [3.945, 7.956, 10.478], [2.16, 9.079, 7.835], [0.265, 2.458, 6.875], [9.608, 6.411, 8.658], [4.755, 3.789, 8.426], [7.158, 3.822, 9.718], [2.395, 9.433, 11.976], [0.943, 9.913, 11.431], [3.973, 8.956, 6.027], [9.585, 4.853, 12.483], [6.451, 1.424, 6.947], [7.722, 2.481, 12.054], [3.257, 7.03, 12.86], [10.213, 9.863, 7.505], [8.608, 5.938, 11.749], [1.45, 5.267, 12.487], [1.187, 9.284, 5.428], [5.601, 6.06, 9.541], [4.241, 1.941, 11.2], [9.506, 5.06, 7.759], [9.204, 6.166, 10.232], [3.056, 5.494, 12.382], [5.422, 9.258, 8.346], [1.712, 4.614, 7.485], [3.032, 2.526, 6.752], [6.487, 8.022, 6.296], [5.645, 2.652, 6.234], [4.05, 6.506, 9.769], [9.346, 2.083, 6.209], [3.34, 6.514, 8.326], [2.411, 8.58, 6.3], [6.914, 4.845, 7.493], [6.256, 2.73, 14.212], [8.411, 7.38, 8.032], [0.604, 9.32, 9.983], [8.464, 2.008, 14.662], [1.454, 2.324, 10.531], [0.404, 7.352, 8.429], [8.251, 6.157, 5.71], [1.647, 2.975, 7.507], [6.047, 0.08, 6.143], [3.599, 8.358, 12.025], [5.942, 1.275, 8.48], [6.864, 3.631, 11.288], [10.173, 9.781, 5.884], [5.397, 0.046, 9.363], [8.738, 3.546, 5.725], [4.089, 0.821, 9.994], [0.667, 8.96, 8.449], [5.319, 3.149, 11.228], [0.861, 0.997, 11.186], [4.664, 1.037, 12.476], [2.466, 7.729, 22.077], [2.401, 5.268, 24.439], [9.398, 5.262, 24.445], [0.649, 1.127, 24.147], [0.654, 7.852, 25.54], [7.54, 8.975, 21.825], [8.345, 3.142, 17.336], [7.652, 6.377, 24.16], [9.524, 1.024, 20.69], [7.652, 1.128, 24.154], [5.903, 6.708, 25.971], [0.633, 3.848, 23.956], [4.15, 2.599, 25.54], [0.602, 10.191, 20.369], [2.399, 1.459, 25.957], [0.735, 7.428, 20.308], [5.898, 3.896, 25.925], [2.334, 10.265, 22.253], [2.409, 9.152, 25.903], [4.168, 9.101, 23.952], [0.645, 2.6, 25.539], [7.624, 10.59, 20.505], [4.159, 7.854, 25.54], [10.595, 8.454, 17.248], [9.405, 9.149, 25.917], [0.487, 7.738, 14.576], [2.405, 6.712, 25.963], [2.392, 3.898, 25.906], [5.904, 10.513, 24.436], [0.628, 8.822, 21.824], [9.401, 1.454, 25.965], [4.154, 1.128, 24.145], [5.909, 9.15, 25.915], [9.582, 6.223, 20.442], [7.636, 3.877, 21.799], [5.904, 5.263, 24.448], [9.328, 2.498, 22.089], [4.257, 3.797, 21.858], [9.148, 6.397, 18.392], [4.515, 3.702, 14.991], [5.896, 1.453, 25.963], [5.92, 2.565, 21.4], [4.115, 10.265, 20.364], [7.648, 2.6, 25.547], [5.832, 10.329, 22.256], [9.4, 10.513, 24.438], [0.678, 2.186, 20.351], [9.407, 6.706, 25.969], [4.158, 3.849, 23.959], [9.431, 10.206, 22.319], [4.156, 6.376, 24.155], [5.791, 0.911, 20.342], [8.583, 4.728, 15.018], [4.207, 5.069, 20.387], [2.104, 11.152, 18.253], [9.392, 3.897, 25.923], [7.646, 3.846, 23.962], [2.402, 10.518, 24.432], [9.199, 7.764, 21.694], [0.65, 6.374, 24.154], [4.207, 8.849, 21.871], [2.396, 4.982, 22.296], [0.69, 3.584, 21.806], [9.429, 5.018, 22.189], [5.77, 6.218, 18.374], [0.711, 4.947, 20.319], [2.295, 0.902, 20.5], [5.931, 7.756, 22.067], [0.648, 9.099, 23.954], [7.656, 7.854, 25.547], [2.48, 6.276, 20.641], [7.658, 9.098, 23.957], [3.45, 5.115, 15.984], [2.116, 3.515, 17.864], [8.267, 2.982, 19.868], [2.504, 6.243, 18.472], [0.559, 5.576, 16.46], [4.617, 10.543, 17.394], [8.642, 7.289, 15.595], [7.468, 5.522, 20.506], [2.158, 5.09, 17.223], [4.219, 7.536, 20.206], [6.122, 4.291, 16.064], [7.688, 3.472, 15.625], [7.181, 5.123, 11.876], [4.112, 2.046, 19.29], [8.552, 7.273, 12.644], [5.937, 6.689, 19.97], [5.941, 4.868, 22.431], [7.049, 8.068, 19.832], [0.423, 4.092, 12.431], [3.596, 1.352, 17.678], [8.072, 2.18, 18.565], [6.974, 0.219, 13.217], [9.585, 8.411, 13.869], [3.708, 2.262, 16.016], [3.886, 4.479, 13.293], [2.687, 2.474, 21.742], [3.397, 5.434, 10.792], [6.632, 1.694, 18.496], [9.838, 7.016, 16.855], [9.142, 1.123, 18.561], [0.47, 3.577, 10.916]]}, "run_times": ["melt and quench of 2 cells with the learned potential PET-MAD, 64 runs (175 atoms): 2,249 to 5,786 s each on 4 vCPUs (AMD EPYC, Intel Xeon).", "r²SCAN relaxation, 127 runs (175 atoms): 171 to 1,363 s each on 16 vCPUs (AMD EPYC, Intel Xeon).", "HSE06 single point, 3 runs (175 atoms): 626 to 751 s each on 16 vCPUs (AMD EPYC).", "r²SCAN relaxation (175 atoms): 1,046 s on 16 vCPUs (Intel Xeon)."]}